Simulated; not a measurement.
{"formula": "In12Bi3Sb", "space_group": "P4/mmm", "property": "Mössbauer parameters", "of": {"nucleus": "121Sb"}, "method": {"name": "r²SCAN+rVV10", "program": "dft", "known_error": "In our tests its isomer shifts missed 16 measured ones by 0.5 mm/s on average, and its quadrupole couplings missed 83 measured ones of various elements, three of them Sb's, by 10% in the median."}, "notes": ["The parameters are for atoms at rest. Velocities are for the γ ray of 37.13 keV. The coupling is eQVzz, for the ground level's tabulated quadrupole moment Q of −543 mb (Stone, IAEA, INDC(NDS)-0833, 2021).", "The isomer shift is against InSb, from the density at the nucleus by a straight line that is fitted to the measured shifts of 16 sites. In our tests that line put InSb itself at +0.47 mm/s, and not at zero. How well it ranks similar crystals hasn't been tested.", "Spin–orbit coupling is left out, which can move the gradients at and beside In, Bi and Sb. In our tests it moved some heavy elements' by next to nothing, and Bi's in Bi₂Se₃ by over half."], "caution": "Some of these results are doubtful; see the notes after them.", "values": {"sites": {"Sb": {"isomer_shift_mm_per_s": -2.86, "quadrupole_coupling_mm_per_s": -0.99, "Vzz_1e21_V_per_m2": 2.25, "asymmetry": 0, "Vzz_axis": "along c"}}}, "structure": {"cell": {"a": 4.644, "c": 20.351}, "sites": [["In", "1a", 0, 0, 0], ["In", "1b", 0, 0, 0.5], ["In", "2g", 0, 0, 0.252], ["In", "4i", 0, 0.5, 0.126], ["In", "4i", 0, 0.5, 0.3788], ["Bi", "1c", 0.5, 0.5, 0], ["Bi", "2h", 0.5, 0.5, 0.252], ["Sb", "1d", 0.5, 0.5, 0.5]], "relaxed_in": "r²SCAN+rVV10", "starting_structure": "a calculated one from the Alexandria database"}, "ground_state": {"method": "r²SCAN+rVV10", "program": "dft", "energy_above_hull_meV_per_atom": 82, "magnetic_order": "none"}, "notes_on_the_results": {"notes": ["At Sb, a coarser mesh of k-points changes the quadrupole coupling by 0.15 mm/s.", "By Löwdin's projections, Sb's valence shell holds 1.70 s and 3.15 p electrons, of which the p orbital along the axis of Vzz holds 1.04 electrons, and the two across it 1.06 each on average. These counts move charge from anions to cations, so they compare only between sites with like neighbours, and to about 0.03 electron. In our tests an imbalance of under 0.2 electron followed the gradient poorly. In a few test crystals an s electron was worth about −19 mm/s of shift, and a p electron +1.", "The remaining notes are on the crystal's structure and ground state.", "Started from a learned potential's guess instead, DFT relaxes the crystal into another form, with space group P4/mmm and 27.30 Å³ per atom, which is 6 meV per atom lower, and which the energy above the hull doesn't count."]}, "run_times": {"this_property": ["r²SCAN+rVV10 single point with electric field gradients, 2 runs (16 atoms): 9 s (256 k-points) and 23 s (484 k-points) on 16 vCPUs.", "r²SCAN+rVV10 single point (16 atoms, 484 k-points): 49 s on 16 vCPUs (Intel Xeon).", "Together these used 22 vCPU-minutes."]}}